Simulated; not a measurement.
{"step": "Ru(CH3CH(CH2)CH3)Cl(CO)3* + H* → RuCl(CO)3* + CH3CH(CH3)CH3*", "abbreviations": {"CH3CH(CH2)CH3": "isobutyl, C4H9"}, "face": "RuAl(110)", "about": "Part of a network of reactions for the thermal atomic layer deposition of RuAl on itself. The slab was cut from the crystal at rev-vdW-DF2's lattice (a = 2.993 Å), and is 6.3 Å thick, with its lowest 50% of atoms held and Al and Ru outermost. In rev-vdW-DF2 its surface energy is 42% above that of the lowest face that was tried, (100), at chemical potentials midway between those of the film's equilibria with its two neighbouring solids. In rev-vdW-DF2's tests of this slab with Cl, CO and an adatom, a finer k-mesh than the energies' moved an energy of adsorption by up to 0.007 eV (0.4%), a wider cell (where the site was the same) by 0.01 eV (0.6%), and more held layers by 0.05 eV (2.7%), where the percentages are of those energies' mean size. The clean slab has no moment in rev-vdW-DF2, but r²SCAN+rVV10 has a magnetic state that is 1 meV an atom lower, which isn't used.", "method": "Plane-wave PAW DFT in our DFT code. rev-vdW-DF2 made the structures and vibrations, from starts that learned potentials proposed, and r²SCAN+rVV10, optB88-vdW and RPBE are single points on those structures. optB88-vdW is close kin to rev-vdW-DF2, so their agreement shows little, and RPBE has no dispersion, so it binds large fragments too weakly. A star marks what is adsorbed. Each fragment is alone in its cell on a clean face, where a film that grows is crowded and rough. Energies are electronic, with no zero-point energy unless they say so. The slab is Al56Ru56, with its lowest 56 atoms held, in a cell of 1.77 nm² by 27.5 Å, with a dipole correction. Its k-mesh is 2×2 shifted for structures and 3×3 shifted for energies, which are extrapolated from a Gaussian smearing of 0.2 eV. Each energy had a search for lower electronic states. rev-vdW-DF2's also tested for a magnet, and the other methods have spin only where it found one. Wavenumbers are with the slab held still, so by the reduced mass the stretch of a bond to one of its atoms is too low, by up to about half where that atom is much the lighter. Reactants and products are each at their lowest found, and apart, from runs that aren't among those timed here. Atoms count as bonded within 1.22 times the sum of their covalent radii plus 0.1 Å, and hollows of different stacking aren't told apart.", "search": "The learned potential PET-MAD began 36 scans and 80 guesses with the bonds half made, and refined the lowest, which it also tried at 24 other places. Another learned potential climbed from 32 copies of the lowest tops. DFT tried 2 of the lowest paths, and a lower one may exist. Moves between sites and conformers are taken to be faster than the step. One calculator jumped between all these structures, which is the likely cause of any warning on its trajectory's energy.", "known_errors": ["Against 15 barriers of small molecules on Ru, Rh, Ir and NiAl, derived from measurements (three are those of functionals that match molecular beams, one of them RPBE), the mean absolute error was 0.41 eV (46% of the mean size) in rev-vdW-DF2, 0.50 (55%) in r²SCAN+rVV10, 0.35 (39%) in optB88-vdW and 0.16 (18%) in RPBE. On average rev-vdW-DF2 put the 7 from the gas 0.56 eV (77%) too low, the 5 splittings on the surface 0.29 eV (31%) too low and the 3 recombinations 0.28 eV (22%) too high. In rev-vdW-DF2, 29 differences between them of over 0.2 eV (0.87 on average) were 58% off, and 86% had the right sign. So rev-vdW-DF2 missed our pass mark (0.2 eV and 25%, with differences under 50% off and 85% right in sign). RPBE met it. Trends between faces are barely tested. No measured case had a halogen, a precursor or a large ligand, or was on Mo or a silicide.", "In all 26 whole reactions that were checked against tabulated enthalpies (of metal halides, carbonyls and RuO₄), all four methods put the way from the gaseous precursor to the film too far uphill, by a mean 1.6 to 1.9 eV a molecule (47% to 57% of the mean size). Their spread doesn't show this error, and how it's shared among the steps is unknown.", "A random 162 steps were searched again on PET-MAD alone, about three times as hard and from another seed. In rev-vdW-DF2 its top was over 0.1 eV lower (about 14% of a typical barrier) in 24, and that much higher in 11. Only 10 of the lower ones were converged saddles that lead to the products, and those were at most 0.5 eV lower.", "As a test of the program alone, VASP made r²SCAN+rVV10 single points on the same structures for 1099 steps of smaller fragments without spin. Its barriers differed from our DFT code's by a mean 0.004 eV (0.6% of their mean size), and by at most 0.03."], "outcome": "The top is a saddle that was converged on DFT's forces, with a negative curvature along its mode. DFT relaxations from its two sides gave the structures before and after it. Those could stop at 0.05 eV/Å, so either may be a shelf and no true minimum.", "top_above_the_reactants_eV": {"rev-vdW-DF2": 1.65, "r²SCAN+rVV10": 1.91, "optB88-vdW": 1.57, "RPBE": 1.56, "range": "0.35 eV, 21% of their mean size (0.34 eV without RPBE)"}, "reaction_energy_eV": {"rev-vdW-DF2": -0.18, "r²SCAN+rVV10": -0.08, "optB88-vdW": -0.24, "RPBE": -0.28, "range": "0.20 eV, 103% of their mean size (0.16 eV without RPBE)", "signs": "agree"}, "rates": {"about": "By transition-state theory, at kT/h over the highest in free energy of the top and the two sides, with no tunnelling, diffusion or count of equivalent paths. Where two fragments meet, a constant is per site, and is to be multiplied by both coverages. The adsorbate's atoms vibrate harmonically on a rigid slab, with imaginary modes and those under 50 cm⁻¹ raised to that, which understates the entropy of what is loosely bound.", "°C": [200, 300, 400], "forward": {"rev-vdW-DF2_zero_point_change_to_the_top_eV": -0.05, "rev-vdW-DF2_prefactor_over_the_top_at_300_°C_per_s": "7.8e+13", "log10_rate_constant_per_s": {"rev-vdW-DF2": [-3.2, -0.1, 2.0], "r²SCAN+rVV10": [-6.0, -2.4, 0.0], "optB88-vdW": [-2.3, 0.6, 2.6], "RPBE": [-2.3, 0.6, 2.7], "range": [3.7, 3.0, 2.7], "range_without_RPBE": [3.7, 3.0, 2.6]}}, "backward": {"rev-vdW-DF2_zero_point_change_to_the_top_eV": -0.11, "rev-vdW-DF2_prefactor_over_the_top_at_300_°C_per_s": "5.4e+12", "log10_rate_constant_per_s": {"rev-vdW-DF2": [-5.6, -2.4, -0.1], "r²SCAN+rVV10": [-7.3, -3.8, -1.3], "optB88-vdW": [-5.4, -2.2, 0.1], "RPBE": [-5.8, -2.5, -0.2], "range": [1.9, 1.6, 1.4], "range_without_RPBE": [1.9, 1.6, 1.4]}}}, "in_rev-vdW-DF2": {"apart": {"Ru(CH3CH(CH2)CH3)Cl(CO)3*": "Ru to 2 Al and 2 Ru; C to 1 Al and 2 Ru (×3); O to 1 Ru (×2); Cl to 2 Ru", "H*": "H to 2 Ru", "RuCl(CO)3*": "Ru to 2 Al and 2 Ru; C to 1 Al and 2 Ru (×3); O to 1 Ru (×2); Cl to 2 Ru", "CH3CH(CH3)CH3*": "no bond to the slab"}, "along_the_path": {"before": {"eV_against_the_top_on_the_structures_mesh": -0.22, "parting_Ru1–C2_Å": 2.22, "forming_C2–H22_Å": 2.26, "bonded": "Ru to 2 Al and 2 Ru; C to 1 Al and 2 Ru (×2); O to 1 Ru (×2); Cl to 1 Ru; H to 1 Al and 1 Ru"}, "top": {"eV_against_the_top_on_the_structures_mesh": 0.0, "parting_Ru1–C2_Å": 2.34, "forming_C2–H22_Å": 1.61, "bonded": "Ru to 2 Al and 2 Ru; C to 1 Al and 2 Ru (×2); O to 1 Ru (×2); Cl to 1 Ru; H to 1 Ru"}, "after": {"eV_against_the_top_on_the_structures_mesh": -0.94, "parting_Ru1–C2_Å": 4.33, "forming_C2–H22_Å": 1.1, "bonded": "Ru to 2 Al and 2 Ru; C to 1 Al and 2 Ru (×2); O to 1 Ru (×2); Cl to 2 Ru"}}, "at_the_top": {"bonds_to_the_slab_Å": {"Ru1–Al(s)": [2.61, 2.73], "Ru1–Ru(s)": [2.79, 3.02], "C15–Ru(s)": [2.04, 2.15], "C15–Al(s)": [2.38], "O16–Ru(s)": [2.26], "C19–Ru(s)": [2.14, 2.22], "C19–Al(s)": [2.26], "O20–Ru(s)": [2.25], "Cl21–Ru(s)": [2.45], "H22–Ru(s)": [1.91]}, "own_bonds_Å": {"Ru1–C2": 2.34, "C2–C5": 1.53, "C5–C7": 1.53, "C5–C11": 1.54, "Ru1–C15": 2.14, "C15–O16": 1.24, "Ru1–C17": 1.92, "C17–O18": 1.15, "Ru1–C19": 2.05, "C19–O20": 1.25, "Ru1–Cl21": 2.71, "Ru1–H22": 1.78}, "bader_charge_e": -1.94, "bader_charges_e": {"Ru1": 0.36, "C2": -0.17, "C5": 0.09, "C7": -0.0, "C11": 0.02, "C15": 0.33, "O16": -1.05, "C17": 0.98, "O18": -1.09, "C19": 0.24, "O20": -1.06, "Cl21": -0.52}, "work_function_eV": {"clean": 4.91, "with_it": 4.88}, "d_band_centre_of_the_bonded_atoms_when_clean_eV": -0.83, "largest_move_of_a_slab_atom_Å": 0.23, "wavenumbers_cm-1": "794i 42 58 59 70 84 100 109 113 134 148 160 163 172 192 206 238 261 278 287 329 340 348 362 385 392 398 400 435 463 485 510 531 645 784 825 906 927 943 999 1084 1131 1139 1178 1268 1287 1320 1356 1381 1399 1414 1435 1442 1446 1477 1484 2002 2539 2925 2933 2943 2970 3002 3009 3014 3021", "structure_Å": "Ru1 0.00 0.00 2.06; C2 1.72 -1.00 3.30; H3 2.23 -1.91 2.94; H4 1.02 -1.35 4.08; C5 2.74 0.00 3.84; H6 2.26 0.98 4.01; C7 3.91 0.19 2.89; H8 4.46 -0.75 2.74; H9 3.52 0.60 1.91; H10 4.62 0.95 3.25; C11 3.27 -0.51 5.20; H12 4.02 0.18 5.61; H13 2.45 -0.61 5.93; H14 3.74 -1.50 5.08; C15 -2.01 0.48 1.52; O16 -3.02 0.32 2.23; C17 -0.50 0.66 3.79; O18 -0.74 1.04 4.85; C19 0.49 1.94 1.59; O20 0.93 2.89 2.26; Cl21 -1.08 -2.47 2.33; H22 1.50 -0.90 1.71; Al(s) -1.07 -0.95 -0.12; Al(s) 1.48 0.79 -0.09; Ru(s) -1.12 1.74 0.19; Ru(s) 1.38 -1.70 -0.01; Ru(s) -3.51 0.02 0.04; Ru(s) 1.32 3.37 0.10; Ru(s) -1.05 -3.48 0.10"}}, "notes": ["Whatever has over nine atoms other than H is in a wider cell than the rest. Each energy is taken against its own cell's clean slab."], "doubts": ["Some of these results are doubtful; see the notes after them."], "notes_on_the_results": {"doubts": ["Ru(CH3CH(CH2)CH3)Cl(CO)3* has a ligand that touches its Ru only by another atom than the usual C, which is 2.55 Å away."]}, "run_times": ["a search for a fragment's poses with the learned potential PET-MAD (133 atoms): 1,786 s on 16 vCPUs (Intel Xeon).", "a search for a step's saddles with the learned potential PET-MAD (134 atoms): 5,046 s on 16 vCPUs (AMD EPYC).", "rev-vdW-DF2 search for a saddle and its ends in our DFT code, with the learned potential PET-MAD choosing the steps (134 atoms): 2,035 s on 16 vCPUs (AMD EPYC).", "rev-vdW-DF2 relaxation of a slab in our DFT code (112 atoms): 59 s on 16 vCPUs (Intel Xeon).", "rev-vdW-DF2 single point on a slab in our DFT code, with a search for lower electronic states, 3 runs (112 to 134 atoms): 66 to 583 s each on 16 vCPUs (AMD EPYC, Intel Xeon).", "r²SCAN+rVV10 single point on a slab in our DFT code, with a search for lower electronic states, 2 runs (112 to 134 atoms): 235 to 247 s each on 16 vCPUs (AMD EPYC).", "optB88-vdW single point on a slab in our DFT code, with a search for lower electronic states, 2 runs (112 to 134 atoms): 145 to 152 s each on 16 vCPUs (Intel Xeon).", "RPBE single point on a slab in our DFT code, with a search for lower electronic states, 2 runs (112 to 134 atoms): 84 to 167 s each on 16 vCPUs (Intel Xeon).", "searches for saddles and their ends with a learned potential, and not DFT (134 atoms): 26 s on one shared H100.", "rev-vdW-DF2 force constants of an adsorbate by finite differences in our DFT code, 4 runs (134 atoms): 849 to 1,839 s each on 16 vCPUs (AMD EPYC, Intel Xeon)."]}